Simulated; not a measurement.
{"formula": "BaBi2", "space_group": "C2/m", "property": "plasma frequency and Fermi velocity", "method": {"name": "r²SCAN+rVV10", "program": "The DFT code and BoltzTraP2 26.3.1", "known_error": "In our tests on 28 metals, its plasma frequencies missed the measured ones by 13% in the median and were mostly too high, most of all in the magnets Fe and FeSn, at 1.7 and 2.6 times the measured."}, "notes": ["BoltzTraP2 interpolated the bands from 632 irreducible k-points. The sums over the Fermi surface are at 300 K, without spin–orbit coupling. The plasma frequency is Drude's, unscreened. All electrons are taken to have one mean free path λ, which isn't calculated. Correlations that make electrons heavier are left out."], "values": {"plasma_frequency_eV": 3.3, "rms_fermi_velocity_1e5_m_per_s": 5.76, "resistivity_times_mean_free_path_1e-16_ohm_m2": 29.3, "lowest_plasma_frequency_eV": 1.47, "highest_plasma_frequency_eV": 4.01, "resistivity_times_mean_free_path_along_best_axis_1e-16_ohm_m2": 21.1, "resistivity_times_mean_free_path_along_worst_axis_1e-16_ohm_m2": 99.8}, "structure": {"cell": {"a": 12.863, "b": 5.207, "c": 7.101, "beta": 99.48}, "sites": [["Ba", "4i", 0.1277, 0, 0.3109], ["Bi", "4i", 0.1986, 0, 0.8484], ["Bi", "4i", 0.4302, 0, 0.2998]], "relaxed_in": "r²SCAN+rVV10", "starting_structure": "a calculated one from the Open Quantum Materials Database"}, "ground_state": {"method": "r²SCAN+rVV10", "program": "dft", "energy_above_hull_meV_per_atom": 87, "magnetic_order": "none"}, "notes_on_the_results": {"notes": ["The plasma frequency is 4.01 eV at 21° from [101], 3.81 along b and 1.47 at 11° from [10−1], with a root mean square of 3.30. On their own k-mesh, these sums have 0.49 states per eV and atom at the Fermi level.", "The resistivity times λ is 21.1 × 10⁻¹⁶ Ω m² along b, 22.2 at 21° from [101] and 99.8 at 12° from [10−1], with a harmonic mean of 29.3.", "The remaining notes are on the crystal's structure and ground state.", "The crystal lies 87 meV per atom above another structure of this formula, one built by analogy with a form of BaSb₂, in space group P2_1/m."]}, "run_times": {"this_property": ["r²SCAN+rVV10 single point with band energies, 5 runs (6 atoms, 216 k-points): from 13 s (bands at 102 k-points) to 32 s (bands at 632 k-points) on 16 vCPUs (Intel Xeon), summing to 1.9 min.", "BoltzTraP2, band interpolation and Boltzmann transport, 3 runs (6 atoms): from 3 s (3 bands, 102 irreducible k-points) to 4 s (4 bands, 632 irreducible k-points) on 4 vCPUs (AMD EPYC), summing to 10 s.", "Together these used 30 vCPU-minutes."]}}